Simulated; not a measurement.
{"material": "LaSi on GaAs(110)", "family": "semiconductors under one contact", "design": {"semiconductor": "GaAs", "face": "(110)", "contact": "LaSi"}, "name": "LaSi on GaAs(110)", "semiconductor": "GaAs", "semiconductor_face": "(110)", "contact": "LaSi", "contact_structure": "FeB type", "contact_space_group": "Pnma", "spin": "none, so any magnetic order is left out", "terminating_element": null, "segregated_element": null, "method": "Periodic cells of alternating semiconductor and contact, each with two interfaces and its own orientation of the contact, which takes the strain. The learned potential PET-MAD chose each cell's endings and arrangement. Our DFT code then relaxed all but the semiconductor's middle in r²SCAN (PAW, 480 eV). A barrier joins r²SCAN's Fermi level to the bulk's HSE06 band edges through the electrostatic potential in that middle, with spin–orbit coupling in the valence edge. It and the interface energy are means of the cell's two interfaces. The interface energy is against the bulk semiconductor and the strained contact, whose strain energy is the learned potential's, at the chemical potentials given, which are in the middle of any range that is left free, and against the pure element for any added atoms. That with no reservoir has each cell at the potentials that favour it least, of those that the two crystals allow. A relaxation has settled once its forces are under 0.12 eV/Å and the next step promises under 0.03 eV, or once they are under 0.35 eV/Å and two steps have gained under 0.03 eV.", "check_against_measurements": {"summary": "The calculated electron barriers were compared with 84 published values, for cleanly laid metals and a few silicides on 16 semiconductors, and their difference between two semiconductors under one contact was 0.42 eV off (root mean square), or 0.38 eV without two partly finished cases. Diamond, SiC, GaN and ZnO were then set aside, as their barriers had been 0.6 to 1.2 eV off in separate checks of changing the contact, and on the other eleven it was 0.30 eV off, against 0.58 eV for predicting none, with barriers that were 0.16 eV too low on average, and nearly 0.4 eV on ZnS, ZnTe and CdTe. The difference between two contacts on one III–V crystal was worse than predicting none, and so was that between two nitrides or other such compounds on Si or Ge. On Ge, counting a later comparison, six of the seven contacts that were calculated under 0.35 eV measure 0.49 to 0.60. The ordered alloys, InAs, GaSb, AlSb, AlP, BP, BAs, BeTe, CdSe, the polar faces of CdS, compound contacts on any of these but Si and Ge, hole barriers, interface energies and the effect of changing the face are unchecked.", "properties": {"electron barrier": {"bar": "missed, with an error in a change of 0.42 eV, against a bar of 0.40 and 1.50 for predicting no change, once two partly finished cases are counted", "least_change_taken_as_resolved": "0.45 eV"}}, "failed": {"a barrier's change between two contacts on one III–V crystal": "an error in a change of 0.22 eV, against a bar of 0.40 and 0.17 for predicting no change", "a barrier's change between two nitrides or other such compounds on Si or Ge": "an error in a change of 0.36 eV, against a bar of 0.40 and 0.26 for predicting no change"}}, "notes": ["arsenic's chemical potential is against its layers as r²SCAN relaxed them, which lie much further apart than in grey arsenic", "every interface is clean and at 0 K; the search lets the outer 3 to 4 Å of each crystal mix, which for a reactive metal can take up most or all of the contact, as that may be only 11 Å thick", "the search is short and can miss the lowest arrangement, and the barriers have no image lowering or band bending", "the k-mesh is shifted to leave out the zone's centre, so states at a band's very edge aren't sampled; a negative barrier means that the Fermi level lies in the band, and its size is rough", "VASP supplied the band edges' small steps from the k-mesh to the true extrema, and the spin–orbit shift"], "caution": "Some of these results are doubtful; see the notes after them.", "electron_barrier_eV": 0.75, "hole_barrier_eV": 0.48, "hse06_band_gap_eV": 1.23, "interface_energy_J_per_m2": -0.97, "interface_energy_with_no_reservoir_J_per_m2": 0.34, "values_are": "means over the cells", "cells_without_a_result": 0, "barrier_standard_error_eV": 0.14, "barrier_standard_error_is": "from the 0.14 eV by which such a contact's cells usually scatter", "chemical_potentials_against_the_elements_eV": {"Ga": -0.45, "As": -0.45, "La": -0.8, "Si": -0.8}, "cells": [{"contact_face": "(100)", "contact_strains_percent": [-0.1, -6.6], "area_angstrom2": 45.5, "formula": "As30Ga26La19Si12", "electron_barrier_eV": 0.75, "hole_barrier_eV": 0.48, "interface_energy_J_per_m2": -0.97, "k_mesh": [4, 4, 1], "largest_force_eV_per_angstrom": 0.083, "relaxation_settled": true, "thickest_mixed_layer_angstrom": 2.2, "contact_atoms": 31, "contact_atoms_over_3.6_angstrom_from_the_semiconductors": 20, "structure_from_the_learned_potential": {"lattice_angstrom": [[4.01, 5.671, 0.0], [-4.01, 5.671, 0.0], [2.0, -0.043, 45.736]], "species": ["Si", "Si", "Si", "Si", "La", "La", "La", "La", "As", "As", "Ga", "Ga", "La", "La", "As", "As", "As", "As", "Ga", "Ga", "Ga", "Ga", "As", "As", "Ga", "As", "Ga", "As", "Ga", "As", "Ga", "As", "Ga", "As", "Ga", "As", "Ga", "As", "Ga", "As", "Ga", "As", "Ga", "As", "Ga", "As", "Ga", "As", "Ga", "As", "Ga", "As", "As", "As", "Ga", "Ga", "Ga", "Ga", "As", "As", "Ga", "Ga", "As", "La", "As", "As", "As", "La", "La", "La", "La", "Si", "Si", "Si", "Si", "La", "La", "La", "La", "Si", "Si", "Si", "Si", "La", "La", "La", "La"], "cartesian_positions_angstrom": [[1.999, 4.489, -19.166], [-2.01, 4.489, -19.166], [-0.005, 8.8, -18.624], [-0.005, 3.13, -18.624], [-0.004, 0.325, -17.364], [-0.004, 5.996, -17.364], [-2.011, 3.184, -16.233], [1.999, 3.184, -16.233], [2.0, 6.045, -15.035], [-2.01, 6.045, -15.035], [-2.006, 4.139, -13.268], [2.003, 4.139, -13.268], [-0.004, 7.187, -12.873], [-0.004, 1.517, -12.873], [-0.002, 4.325, -11.836], [-0.002, 9.995, -11.836], [-2.002, 7.149, -10.178], [2.008, 7.149, -10.178], [0.003, 11.397, -9.824], [0.003, 5.726, -9.824], [2.008, 8.469, -8.088], [-2.002, 8.469, -8.088], [0.003, 9.879, -7.958], [0.003, 4.209, -7.958], [0.0, 0.0, -6.015], [-2.005, 7.088, -6.015], [0.0, 5.671, -6.015], [2.005, 7.088, -6.015], [2.005, 2.835, -4.01], [0.0, 9.924, -4.01], [-2.005, 2.835, -4.01], [0.0, 4.253, -4.01], [-4.01, 5.671, -2.005], [-2.005, 7.088, -2.005], [0.0, 5.671, -2.005], [2.005, 7.088, -2.005], [2.005, 2.835, 0.0], [0.0, 9.924, 0.0], [-2.005, 2.835, 0.0], [0.0, 4.253, 0.0], [0.0, 0.0, 2.005], [-2.005, 7.088, 2.005], [0.0, 5.671, 2.005], [2.005, 7.088, 2.005], [-2.005, 8.506, 4.01], [0.0, 9.924, 4.01], [-2.005, 2.835, 4.01], [0.0, 4.253, 4.01], [0.0, 0.0, 6.015], [-2.005, 7.088, 6.015], [0.0, 5.671, 6.015], [2.005, 7.088, 6.015], [-0.002, 9.803, 7.876], [-0.0, 4.34, 8.133], [2.073, 8.488, 8.028], [-2.076, 8.485, 8.029], [-0.015, 10.881, 9.988], [0.001, 5.822, 10.228], [-2.042, 7.208, 10.141], [2.035, 7.218, 10.142], [2.304, 3.696, 11.483], [-2.317, 3.711, 11.483], [-0.004, 4.405, 12.364], [-0.008, 1.11, 12.536], [-0.01, 9.243, 13.288], [-2.054, 7.04, 14.656], [2.054, 7.048, 14.664], [1.889, 4.258, 15.18], [-1.954, 4.258, 15.223], [-0.009, 7.253, 16.744], [-0.006, 1.505, 16.874], [-0.011, 4.435, 17.9], [-0.014, 10.069, 17.928], [1.99, 3.125, 18.512], [-2.013, 3.125, 18.513], [1.988, 5.931, 19.858], [-2.01, 5.93, 19.857], [-0.008, 3.116, 20.947], [-0.009, 8.781, 20.939], [-0.011, 0.268, 22.278], [-0.011, 5.94, 22.278], [1.994, 7.285, 22.79], [-2.016, 7.285, 22.791], [1.993, 4.451, 24.132], [-2.016, 4.45, 24.132], [-0.01, 1.622, 25.234], [-0.01, 7.293, 25.234]]}, "structure_relaxed_in_r2scan": {"lattice_angstrom": [[4.01, 5.671, 0.0], [-4.01, 5.671, 0.0], [2.001, -0.004, 45.848]], "species": ["Si", "Si", "Si", "Si", "La", "La", "La", "La", "As", "As", "Ga", "Ga", "La", "La", "As", "As", "As", "As", "Ga", "Ga", "Ga", "Ga", "As", "As", "Ga", "As", "Ga", "As", "Ga", "As", "Ga", "As", "Ga", "As", "Ga", "As", "Ga", "As", "Ga", "As", "Ga", "As", "Ga", "As", "Ga", "As", "Ga", "As", "Ga", "As", "Ga", "As", "As", "As", "Ga", "Ga", "Ga", "Ga", "As", "As", "Ga", "Ga", "As", "La", "As", "As", "As", "La", "La", "La", "La", "Si", "Si", "Si", "Si", "La", "La", "La", "La", "Si", "Si", "Si", "Si", "La", "La", "La", "La"], "cartesian_positions_angstrom": [[2.0, 4.46, -19.176], [-2.01, 4.461, -19.173], [-0.003, 8.754, -18.667], [-0.006, 3.083, -18.667], [-0.004, 0.289, -17.36], [-0.004, 5.959, -17.36], [-2.009, 3.206, -16.212], [2.0, 3.206, -16.214], [2.002, 6.062, -14.997], [-2.008, 6.062, -14.998], [-2.006, 4.169, -13.261], [2.003, 4.169, -13.261], [-0.002, 7.178, -12.836], [-0.002, 1.507, -12.836], [-0.001, 4.331, -11.83], [-0.002, 10.002, -11.83], [-2.005, 7.149, -10.165], [2.005, 7.15, -10.165], [0.0, 11.401, -9.804], [0.0, 5.731, -9.804], [2.006, 8.466, -8.084], [-2.004, 8.465, -8.084], [0.001, 9.875, -7.947], [0.001, 4.204, -7.946], [0.0, 0.0, -6.015], [-2.005, 7.088, -6.015], [0.0, 5.671, -6.015], [2.005, 7.088, -6.015], [2.005, 2.835, -4.01], [0.0, 9.924, -4.01], [-2.005, 2.835, -4.01], [0.0, 4.253, -4.01], [-4.01, 5.671, -2.005], [-2.005, 7.088, -2.005], [0.0, 5.671, -2.005], [2.005, 7.088, -2.005], [2.005, 2.835, 0.0], [0.0, 9.924, 0.0], [-2.005, 2.835, 0.0], [0.0, 4.253, 0.0], [0.0, 0.0, 2.005], [-2.005, 7.088, 2.005], [0.0, 5.671, 2.005], [2.005, 7.088, 2.005], [-2.005, 8.506, 4.01], [0.0, 9.924, 4.01], [-2.005, 2.835, 4.01], [0.0, 4.253, 4.01], [0.0, 0.0, 6.015], [-2.005, 7.088, 6.015], [0.0, 5.671, 6.015], [2.005, 7.088, 6.015], [-0.001, 9.807, 7.859], [-0.0, 4.356, 8.137], [2.066, 8.494, 8.016], [-2.068, 8.492, 8.016], [-0.01, 10.812, 10.01], [-0.001, 5.834, 10.24], [-2.031, 7.222, 10.123], [2.027, 7.226, 10.124], [2.262, 3.667, 11.502], [-2.269, 3.671, 11.504], [-0.003, 4.434, 12.397], [-0.002, 1.094, 12.493], [-0.004, 9.042, 13.254], [-2.07, 7.018, 14.614], [2.068, 7.02, 14.614], [1.928, 4.255, 15.204], [-1.962, 4.254, 15.23], [-0.006, 7.257, 16.704], [-0.005, 1.495, 16.842], [-0.008, 4.443, 17.87], [-0.008, 10.07, 17.918], [1.995, 3.139, 18.464], [-2.01, 3.138, 18.465], [1.992, 5.973, 19.824], [-2.009, 5.976, 19.823], [-0.008, 3.151, 20.976], [-0.009, 8.82, 20.981], [-0.009, 0.256, 22.293], [-0.008, 5.93, 22.3], [1.994, 7.328, 22.818], [-2.011, 7.328, 22.818], [1.998, 4.449, 24.143], [-2.016, 4.449, 24.143], [-0.008, 1.59, 25.336], [-0.008, 7.26, 25.339]]}}], "notes_on_the_results": {"notes": ["in cell 1 the two interfaces together are rich in the semiconductor's anions, as the search could choose among a face's endings and add atoms; a real contact with fewer to draw on could have another barrier", "in its cell the two crystals have mixed, so the interface isn't abrupt: the barrier there is that of the mixed layer found, and not of the contact's own crystal and face, and the interface energy includes the heat of that reaction, as far as this thin cell and short search let it go", "the search could add or remove atoms at the chemical potentials given, as if from a reservoir, and the interface energy includes what that gained; had the two crystals been their only source, with pure elements left over, the same cells would give 0.34 J/m², or less if those elements reacted in turn", "the calculated gap is 0.2 to 0.4 eV narrower than the measured one"]}, "run_times": ["structure search with the learned potential PET-MAD, 3 runs (82 to 129 atoms): 341 to 566 s each on 16 vCPUs (AMD EPYC, Intel Xeon).", "r²SCAN relaxation in our DFT code (87 atoms): 78 s on 16 vCPUs (AMD EPYC).", "r²SCAN single point in our DFT code (87 atoms): 314 s on 16 vCPUs (AMD EPYC)."]}